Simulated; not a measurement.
{"material": "amorphous InGaZnO₄", "defect": "Mo in place of In", "method": "These results are calculated by density functional theory, in the hybrid HSE06 unless a key names another functional. The film is modelled by 6 periodic cells, with no surface, which were chosen from 8 for a low energy and a wide gap. First the learned potential PET-MAD-S 1.6 quenched them from the melt at about 60 K/ps, with springs to keep hot anions from pairing. r²SCAN then aged each by keeping whichever of over 100 local disturbances lowered it, and r²SCAN+rVV10 relaxed it to zero stress. Plain r²SCAN then relaxed its atoms once more. Each site is a random In atom of a cell. The film only relaxes about the defect, and isn't melted or annealed with it, so an impurity that was there during growth may be bonded otherwise. Our plane-wave PAW DFT code relaxed each charge at fixed volume and spin, first in r²SCAN (500 eV) from distorted starts and from the neighbouring charges' structures, and then in HSE06 (450 eV) from the best of those, at the k-point (¼, ¼, ¼), with Γ too for the band edges. Spin–orbit coupling and zero-point motion are left out. Charged cells have Kumagai and Oba's correction, and vertical levels that of Gake et al., both in our own code, with the film's dielectric constants from perturbation theory in r²SCAN, at Γ in one to three of its cells.", "known_error": "In our tests, mostly on vacancies, H and main-group guests in oxides and nitrides, a site's thermodynamic level in HSE06 moved by 0.05 eV in VASP at the same structures (root mean square), by 0.2 in a cell four times as large, and by 0.2 with 60% more starts, which moved a mean of six sites by 0.1. Most hardly moved, and a few by 1 eV or more. Those starts moved HSE06's vertical levels by 0.4 eV, and formation energies in both HSE06 and r²SCAN by 0.2, apart from two sites in Si₃N₄. Where we compared them, HSE06's gaps of such cells lay from about 1.5 eV under measured ones (SiO₂ and AlN) to about 1 over (Nb₂O₅), so whether a level near an edge is in a real film's gap isn't settled.", "check_against_measurements": "In HSE06, eleven vertical levels in amorphous oxides were 0.9 eV from measured absorption, photoemission and detrapping energies (root mean square), which misses our bar of 0.6, though an absorption also has the attraction that these leave out. The error in a change was 1.2 eV, against 2.1 for predicting none. HSE06's thermodynamic levels in two silicate glasses failed against redox potentials in melts: under 80% of pairs were in order, and changes were worse than predicting none. A melt compensates each charge and these cells don't, and the errors follow the defect's charge, by about 1 eV for each unit.", "definitions": "A level is the Fermi level at which two relaxed charges are equal in energy, whatever barrier lies between them. A vertical level keeps the atoms of its first charge, and has no attraction between electron and hole. Each method's edges are its own highest filled and lowest empty levels of the same cell with nothing added. They can be tail states, and they and the film's own traps can lie on the miscoordinated atoms that a fast quench leaves. U is the level at which a charge gains an electron less that at which it loses one. It is given only at sites where every carrier is on or beside the defect, and the spin on the Mo changes in both steps with no bond between anions made or broken, so its mean needn't be the difference of the mean levels. A carrier counts as spread if under about half of it lies in a sphere of 15 atoms' volume. So small a cell can't hold a shallow, hydrogen-like state. A state with no unpaired electron is spin-restricted. Each method has its own state of each charge, which is the lowest that it found, except that one with a spread carrier has to be 0.7 eV lower to count, and one with a carrier trapped elsewhere 0.5 eV. Charges that weren't tried can be lower, as the film itself can trap further carriers. A bond is any contact within 0.45 Å of the covalent radii's sum that no third atom bridges at over 80°. Formation energies have the Fermi level at the method's own valence edge, and exchange atoms with bcc Mo and tetragonal In. They leave out what the glass itself gained, where undoing the defect shows a gain. If the Mo held all the change, its formal valence would be the charge plus 3. An atom's spin or share is that in its Voronoi cell.", "charges_tried": ["+3", "+2", "+1", "0", "−1"], "site": "2 of 6", "place_angstrom": [5.02, 1.25, 7.4], "bonds_of_the_In_that_was_there_in_r2scan": "O at 2.04, O at 2.07, O at 2.17, O at 2.17, O at 2.29 Å", "the_host_cells_atoms_by_number_of_bonds_in_r2scan": {"Ga": {"4": 6, "5": 8, "6": 1}, "In": {"5": 10, "6": 5}, "O": {"3": 24, "4": 36}, "Zn": {"4": 9, "5": 6}}, "structure_before_relaxing_made_from_the_r2scan_host": {"lattice_angstrom": [[10.762, 0.066, 0.097], [0.063, 10.805, 0.177], [0.095, 0.18, 10.939]], "positions_angstrom": {"Ga1": [2.59, 1.94, 9.95], "Ga2": [9.46, 5.18, 1.3], "Ga3": [8.39, 5.13, 3.94], "Ga4": [1.26, 4.55, 8.1], "Ga5": [6.29, 9.72, 11.12], "Ga6": [4.01, 0.73, 1.12], "Ga7": [6.74, 2.55, 2.58], "Ga8": [10.68, 6.8, 5.81], "Ga9": [8.2, 8.57, 4.91], "Ga10": [0.87, 7.82, 10.65], "Ga11": [3.27, 10.95, 4.59], "Ga12": [10.82, 9.31, 8.26], "Ga13": [5.03, 8.96, 6.16], "Ga14": [10.84, 10.17, 5.41], "Ga15": [7.65, 3.0, 7.92], "In16": [9.28, 6.02, 9.02], "In17": [0.11, 2.49, 3.29], "In18": [4.53, 4.32, 8.61], "In19": [1.58, 4.73, 0.12], "In20": [3.79, 6.86, 1.08], "In21": [2.47, 7.81, 7.76], "In22": [6.45, 4.66, 0.59], "In23": [7.12, 6.26, 6.6], "In24": [5.58, 7.35, 9.18], "In25": [9.94, 1.98, 0.24], "In26": [10.5, 1.49, 8.12], "In27": [7.66, 9.73, 8.04], "In28": [9.11, 10.71, 2.88], "In29": [1.54, -0.77, 1.87], "O30": [0.79, 1.58, 9.8], "O31": [6.65, 2.2, 6.33], "O32": [8.01, 4.81, 7.81], "O33": [10.56, 5.55, 7.14], "O34": [3.7, 5.92, 4.23], "O35": [1.93, 3.27, 3.97], "O36": [2.5, 5.78, 7.56], "O37": [8.74, 2.41, 9.47], "O38": [5.19, 3.3, 3.35], "O39": [0.21, 6.23, 1.0], "O40": [3.24, 0.99, 2.78], "O41": [0.17, 4.73, 9.59], "O42": [0.91, 6.65, 4.17], "O43": [9.47, 10.35, 9.03], "O44": [1.7, 10.01, 4.28], "O45": [2.45, 6.85, 10.43], "O46": [6.78, 5.02, 4.88], "O47": [5.78, 6.3, 1.88], "O48": [5.98, 2.78, 8.81], "O49": [10.55, 3.63, 1.44], "O50": [3.52, 1.16, 5.84], "O51": [9.92, 0.97, 4.46], "O52": [4.34, 8.73, 8.19], "O53": [4.11, 3.74, 6.53], "O54": [4.89, 8.53, 10.82], "O55": [5.25, 6.01, 7.52], "O56": [10.02, 9.07, 4.0], "O57": [6.51, 7.97, 5.59], "O58": [0.98, 3.03, 7.03], "O59": [4.65, 9.75, 4.46], "O60": [8.87, 6.41, 2.65], "O61": [7.66, 8.47, 0.38], "O62": [3.41, 2.37, 0.53], "O63": [7.3, 1.08, 3.52], "O64": [8.87, 6.82, 5.34], "O65": [8.54, 0.46, 0.73], "O66": [9.07, 2.29, 6.86], "O67": [7.85, 4.05, 2.41], "O68": [2.81, 10.54, 0.41], "O69": [7.53, 7.61, 8.38], "O70": [5.66, 10.69, 1.51], "O71": [9.84, 4.11, 4.41], "O72": [6.04, 10.35, 6.89], "O73": [6.3, 2.59, 0.79], "O74": [10.92, 0.94, 1.97], "O75": [0.5, 8.24, 6.59], "O76": [1.64, 9.1, 9.21], "O77": [10.29, 7.79, 9.43], "O78": [2.63, 3.78, 9.35], "O79": [3.59, 0.92, 8.82], "O80": [8.37, 5.52, 10.86], "O81": [0.57, 10.71, 7.01], "O82": [2.87, 4.91, 1.76], "O83": [3.44, 7.96, 5.93], "O84": [5.09, 5.59, 10.27], "O85": [6.61, 10.75, 9.64], "O86": [8.71, 9.92, 6.14], "O87": [10.83, 8.96, 1.07], "O88": [7.55, 9.1, 3.23], "O89": [2.63, 8.15, 2.28], "Zn90": [9.31, 9.74, 10.92], "Zn91": [3.38, 3.04, 2.48], "Zn92": [2.5, 2.79, 5.85], "Zn93": [7.36, 7.53, 2.01], "Zn94": [2.01, 5.19, 3.55], "Zn95": [7.1, 1.61, 10.35], "Zn96": [2.75, 7.88, 4.16], "Zn97": [6.07, 10.35, 3.41], "Zn98": [5.56, 3.35, 5.28], "Zn99": [5.35, 5.39, 3.52], "Zn100": [10.04, 3.86, 6.28], "Zn101": [10.63, 7.55, 2.73], "Zn102": [8.13, 1.13, 5.47], "Zn103": [3.49, 9.87, 9.66], "Zn104": [3.84, 5.79, 6.11], "Mo105": [5.02, 1.25, 7.4]}}, "gap_in_hse06_ev": 2.61, "gap_in_r2scan_ev": 1.39, "levels": [{"charges": "+3/+2", "above_valence_edge_in_hse06_ev": 1.79, "below_conduction_edge_in_hse06_ev": 0.83, "above_valence_edge_in_r2scan_ev": 1.09}, {"charges": "+2/+1", "above_valence_edge_in_hse06_ev": 2.62, "below_conduction_edge_in_hse06_ev": -0.01, "above_valence_edge_in_r2scan_ev": 1.86, "notes_on_hse06": ["Here it lies above the conduction edge, so charge +1 is at best metastable."]}, {"charges": "+1/0", "above_valence_edge_in_hse06_ev": 3.4, "below_conduction_edge_in_hse06_ev": -0.79, "notes_on_hse06": ["Here it lies above the conduction edge, so charge 0 is at best metastable."]}, {"charges": "0/−1", "above_valence_edge_in_hse06_ev": null, "below_conduction_edge_in_hse06_ev": null, "notes_on_hse06": ["Here there is no value, as a carrier is spread over the cell at charge −1."]}], "vertical_levels": [{"from_charge": "+2", "to_charge": "+3", "above_valence_edge_in_hse06_ev": 0.64, "below_conduction_edge_in_hse06_ev": 1.97}, {"from_charge": "+1", "to_charge": "+2", "above_valence_edge_in_hse06_ev": 1.53, "below_conduction_edge_in_hse06_ev": 1.08}, {"from_charge": "0", "to_charge": "+1", "above_valence_edge_in_hse06_ev": 2.22, "below_conduction_edge_in_hse06_ev": 0.39}], "u_by_charge_in_hse06_ev": {"+2": 0.84, "+1": 0.78}, "states_in_hse06": [{"charge": "+3", "unpaired_electrons": 0, "lowest_of_the_charges_tried_at_fermi_levels": "below 1.79 eV", "formation_energy_in_r2scan_ev": -4.44, "correction_included_in_hse06_ev": 1.3, "bonds_of_the_added_Mo": "O at 1.74, O at 1.83, O at 1.88, O at 1.91, O at 2.06, O at 2.23 Å", "unpaired_electrons_tried_in_either_method": [0], "starts": {"HSE06": 1, "r²SCAN": 8}, "largest_force_ev_per_angstrom": 0.034, "relaxed_positions_of_atoms_that_moved_over_0.15_angstrom": {"Ga2": [9.57, 5.23, 1.18], "Ga3": [8.27, 4.91, 3.77], "Ga5": [6.33, 9.53, 11.17], "Ga6": [4.29, 1.01, 0.99], "Ga7": [6.57, 2.4, 2.62], "Ga9": [8.16, 8.65, 5.04], "Ga11": [3.36, 10.95, 4.46], "Ga13": [4.91, 8.91, 6.26], "Ga14": [10.98, 10.29, 5.32], "Ga15": [7.67, 3.08, 8.27], "In18": [4.38, 4.3, 8.53], "In22": [6.49, 4.51, 0.58], "In24": [5.62, 7.17, 9.16], "In29": [1.75, -0.62, 1.71], "O31": [6.27, 1.95, 5.97], "O37": [8.51, 2.57, 9.83], "O40": [3.34, 0.92, 2.63], "O48": [5.86, 2.67, 8.39], "O53": [4.07, 3.45, 6.56], "O54": [4.93, 8.4, 10.75], "O55": [5.28, 5.89, 7.43], "O56": [10.0, 9.13, 4.16], "O57": [6.48, 8.08, 5.84], "O58": [0.81, 3.03, 7.0], "O59": [4.77, 9.86, 4.64], "O60": [8.89, 6.26, 2.66], "O62": [3.23, 2.48, 0.53], "O64": [8.85, 6.96, 5.46], "O65": [8.66, 0.37, 0.77], "O66": [8.81, 2.25, 7.03], "O67": [7.67, 3.86, 2.31], "O68": [3.05, 10.79, 0.13], "O70": [5.64, 10.53, 1.5], "O71": [9.63, 3.97, 4.49], "O72": [5.55, 10.61, 7.21], "O73": [5.98, 2.32, 0.83], "O75": [0.57, 8.17, 6.74], "O77": [10.29, 7.89, 9.55], "O79": [3.7, 1.31, 8.5], "O84": [5.22, 5.37, 10.15], "O85": [6.65, 10.62, 9.71], "O86": [8.37, 10.06, 6.26], "O87": [10.98, 9.0, 1.14], "O89": [2.81, 8.32, 2.26], "Zn92": [2.34, 2.85, 5.81], "Zn95": [7.23, 1.32, 10.62], "Zn98": [5.51, 3.56, 5.24], "Zn99": [5.26, 5.36, 3.4], "Zn100": [9.77, 3.93, 6.39], "Zn103": [3.62, 9.69, 9.69], "Zn104": [3.86, 5.96, 6.08], "Mo105": [4.85, 1.43, 7.09]}}, {"charge": "+2", "unpaired_electrons": 1, "carriers": "on or beside the defect", "lowest_of_the_charges_tried_at_fermi_levels": "above 1.79 eV", "formation_energy_in_r2scan_ev": -3.35, "correction_included_in_hse06_ev": 0.6, "bonds_of_the_added_Mo": "O at 1.83, O at 1.89, O at 1.90, O at 1.96, O at 2.15, O at 2.26 Å", "atoms_with_most_spin": [{"atom": "Mo105", "spin": 0.81}], "unpaired_electrons_tried_in_either_method": [1], "starts": {"HSE06": 2, "r²SCAN": 8}, "largest_force_ev_per_angstrom": 0.028, "relaxed_positions_of_atoms_that_moved_over_0.15_angstrom": {"Ga6": [4.15, 0.81, 1.04], "Ga15": [7.73, 3.11, 8.21], "In29": [1.65, -0.7, 1.75], "O31": [6.29, 1.94, 6.02], "O40": [3.23, 0.9, 2.65], "O48": [6.0, 2.67, 8.58], "O50": [3.41, 1.05, 5.82], "O53": [4.12, 3.38, 6.63], "O57": [6.47, 8.06, 5.77], "O66": [8.84, 2.33, 6.91], "O68": [2.94, 10.69, 0.18], "O72": [5.67, 10.49, 7.17], "O79": [3.74, 1.26, 8.57], "O86": [8.44, 10.04, 6.21], "O89": [2.75, 8.27, 2.26], "Zn95": [7.25, 1.45, 10.5], "Zn98": [5.53, 3.5, 5.23], "Zn103": [3.55, 9.69, 9.67], "Zn104": [3.88, 5.96, 6.11], "Mo105": [4.84, 1.41, 7.11]}}, {"charge": "+1", "unpaired_electrons": 2, "carriers": "on or beside the defect", "formation_energy_in_r2scan_ev": -1.49, "correction_included_in_hse06_ev": 0.15, "bonds_of_the_added_Mo": "O at 1.93, O at 1.96, O at 2.00, O at 2.02, O at 2.21, O at 2.24 Å", "atoms_with_most_spin": [{"atom": "Mo105", "spin": 1.59}, {"atom": "O72", "spin": 0.1, "from_the_added_atom_angstrom": 2.0, "bonds": "Ga at 1.87, Mo at 2.02, In at 2.12 Å"}], "other_minima": [{"uncorrected_energy_over_this_in_hse06_ev": 0.88, "unpaired_electrons": 0, "carriers": "some spread over the cell"}], "unpaired_electrons_tried_in_either_method": [0, 2], "starts": {"HSE06": 3, "r²SCAN": 12}, "largest_force_ev_per_angstrom": 0.017, "relaxed_positions_of_atoms_that_moved_over_0.15_angstrom": {"Ga15": [7.74, 3.09, 8.2], "O31": [6.35, 1.95, 5.99], "O48": [6.0, 2.68, 8.58], "O53": [4.1, 3.47, 6.61], "O57": [6.48, 8.04, 5.73], "O66": [8.86, 2.32, 6.92], "O68": [2.88, 10.6, 0.28], "O72": [5.77, 10.43, 7.13], "O79": [3.72, 1.02, 8.68], "O85": [6.69, 10.7, 9.75], "O86": [8.54, 9.99, 6.19], "Zn95": [7.24, 1.47, 10.5], "Zn98": [5.55, 3.49, 5.24], "Zn103": [3.55, 9.92, 9.51], "Mo105": [4.86, 1.45, 7.1]}}, {"charge": "0", "unpaired_electrons": 3, "carriers": "on or beside the defect", "bonds_of_the_added_Mo": "O at 2.06, O at 2.08, O at 2.10, O at 2.12, O at 2.22, O at 2.26 Å", "atoms_with_most_spin": [{"atom": "Mo105", "spin": 2.39}, {"atom": "O79", "spin": 0.11, "from_the_added_atom_angstrom": 2.1, "bonds": "Ga at 1.81, Zn at 1.95, Mo at 2.08 Å"}], "other_minima": [{"uncorrected_energy_over_this_in_hse06_ev": -0.26, "unpaired_electrons": 1, "carriers": "some spread over the cell"}, {"uncorrected_energy_over_this_in_hse06_ev": -0.26, "unpaired_electrons": 3, "carriers": "some away from the defect"}, {"uncorrected_energy_over_this_in_hse06_ev": -0.03, "unpaired_electrons": 1, "carriers": "some spread over the cell"}], "unpaired_electrons_tried_in_either_method": [1, 3], "starts": {"HSE06": 4, "r²SCAN": 11}, "largest_force_ev_per_angstrom": 0.011, "relaxed_positions_of_atoms_that_moved_over_0.15_angstrom": {"O53": [4.16, 3.55, 6.64], "O57": [6.49, 8.06, 5.73], "O72": [5.86, 10.48, 7.07], "O79": [3.53, 0.99, 8.67], "Zn103": [3.47, 9.96, 9.51], "Mo105": [4.93, 1.51, 7.22]}}, {"charge": "−1", "unpaired_electrons": 2, "carriers": "some spread over the cell", "bonds_of_the_added_Mo": "O at 1.93, O at 1.96, O at 2.00, O at 2.02, O at 2.20, O at 2.22 Å", "atoms_with_most_spin": [{"atom": "Mo105", "spin": 1.59}, {"atom": "O72", "spin": 0.1, "from_the_added_atom_angstrom": 2.0, "bonds": "Ga at 1.87, Mo at 2.02, In at 2.12 Å"}], "other_minima": [{"uncorrected_energy_over_this_in_hse06_ev": 0.25, "unpaired_electrons": 4}, {"uncorrected_energy_over_this_in_hse06_ev": 0.25, "unpaired_electrons": 2}], "unpaired_electrons_tried_in_either_method": [0, 2, 4], "starts": {"HSE06": 5, "r²SCAN": 15}, "largest_force_ev_per_angstrom": 0.006, "relaxed_positions_of_atoms_that_moved_over_0.15_angstrom": {"Ga15": [7.72, 3.07, 8.2], "O31": [6.34, 1.95, 5.98], "O48": [5.98, 2.67, 8.58], "O53": [4.09, 3.46, 6.61], "O57": [6.47, 8.04, 5.73], "O66": [8.84, 2.3, 6.92], "O68": [2.89, 10.62, 0.28], "O72": [5.77, 10.43, 7.13], "O79": [3.71, 1.01, 8.67], "O86": [8.53, 9.99, 6.2], "Zn95": [7.25, 1.45, 10.51], "Zn98": [5.54, 3.5, 5.24], "Zn100": [9.89, 3.88, 6.35], "Zn103": [3.58, 9.91, 9.52], "Mo105": [4.85, 1.45, 7.1]}}]}